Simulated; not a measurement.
{"formula": "Li2MgSi", "space_group": "P-43m", "property": "doping limits", "method": {"name": "r²SCAN supercells of the charged native defects, at one k-point, corrected for their size, and set against HSE06's band edges", "program": "VASP 6.6.1, with our DFT code for the band edges and the permittivity, and pydefect 0.10.1 for the correction", "known_error": "Where two crystals' limits differed by 0.75 eV or more, the one with the lower value had reached the higher measured carrier density in 26 of 26 p-type pairs, mostly against three oxides, and 36 of 47 n-type ones, and in wide gaps the limits can be too hopeful by 0.7 eV or more."}, "notes": ["A limit is the Fermi level at which the first of these native defects costs nothing, and says nothing of whether a dopant dissolves or is shallow.", "The remaining notes are on the crystal's structure and ground state.", "A real form can lie above another if it is made at high pressure or temperature. DFT can also misrank two forms, as r²SCAN puts rutile above anatase, and hcp Co above bcc."], "caution": "The crystal's structure or ground state is in some doubt; see the notes after the results.", "structure": {"cell": {"a": 6.348}, "sites": [["Li", "1a", 0, 0, 0], ["Li", "3d", 0.5, 0, 0], ["Li", "4e", 0.227, 0.227, 0.227], ["Mg", "1b", 0.5, 0.5, 0.5], ["Mg", "3c", 0, 0.5, 0.5], ["Si", "4e", 0.7526, 0.7526, 0.7526]], "relaxed_in": "r²SCAN", "starting_structure": "a calculated one from the Materials Project"}, "values": {"host_band_gap_eV": 0.49, "p_type_limit_above_valence_band_eV": -0.23, "n_type_limit_below_conduction_band_eV": 0.63, "growth_for_these_limits": "the best for each doping"}, "ground_state": {"method": "r²SCAN", "program": "our DFT code", "energy_above_hull_meV_per_atom": 7, "magnetic_order": "none"}, "notes_on_the_results": {"notes": ["The limits are from vacancies of Li, Mg and Si; interstitial Li, Mg and Si; the antisites Si on Li, Si on Mg, Li on Si, Mg on Li, Li on Mg and Mg on Si. Net charges are in brackets, with any spin. With its electrons paired, each is taken at its usual charges, or, if it has none, at growing charges of both signs, up to one that is too great for it, and beyond 4 only as far as its ions' full charges lead. Unpaired electrons are tried where one of those states has a level for them. A listed state needn't be the defect's stable one anywhere in the gap, and at a high charge may include carriers that the host traps beside it. The supercell has 64 atoms, and its images lie 11.0 Å apart. There, at one mean-value k-point, away from Γ, VASP relaxed 97 defect structures with PBEsol, and then, with r²SCAN, each defect's best at each charge that it held. A relaxation stops, often at its first step in the second functional, once it is predicted to gain under 4 meV more in the first or 8 meV in the second, and that gain is counted. One that runs out of steps may have up to 50 meV left. The size correction (after Kumagai and Oba) uses a static permittivity of 25, from our DFT code's perturbation theory with r²SCAN. That functional gives this crystal a direct gap of only 0.46 eV, so the permittivity is a rough one, from a coarse k-mesh that avoids the points of high symmetry.", "Aligned by the mean electrostatic potential, HSE06's valence-band top lies 0.18 eV below r²SCAN's, and its conduction-band bottom 0.04 eV below r²SCAN's, whose gap is 0.36 eV with the supercell's settings. The chemical potentials are bounded by the crystal's competing phases, calculated in our DFT code with r²SCAN at 0 K. Any lower form of its own formula is ignored.", "p-type limit: −0.23 eV, counted from the valence-band top into the gap, and so inside the band. Only with the Fermi level there would Mg on Li (+) cost nothing. By HSE06's edges that is too near the edge to tell whether p-type doping is hindered. This is in the growth that favours p-type doping most, with chemical potentials, counted from the elements at 0 K, of −0.24 eV for Li, −0.22 eV for Mg and −0.38 eV for Si, in equilibrium with solid Li₁₄MgSi₄ from the Materials Project and solid Li₅Si₂ (structure by analogy). The limit depends on how stable solid Li₅Si₂ really is, for which only a predicted structure was used.", "In that growth, with the Fermi level at the valence-band top, the formation energies, in the order in which the donors would pin it, are 0.23 eV for Mg on Li (+), 1.28 eV for the Si vacancy (2+), 2.08 eV for Li on Si (3+), 1.42 eV for Si on Mg (2+), 2.19 eV for Si on Li (3+), 1.88 eV for Li on Si (2+, spin 1/2), 2.17 eV for Si on Li (2+, spin 1/2), 2.22 eV for interstitial Mg (2+), 4.92 eV for interstitial Si (4+), 3.47 eV for interstitial Si (2+), 1.76 eV for Si on Li (+), 1.87 eV for interstitial Li (+), 1.92 eV for Li on Si (+, spin 1) and 3.45 eV for interstitial Si (+, spin 1/2). Where a defect costs more at a greater charge, by these energies it never takes that charge with the Fermi level in the gap. Mg on Li (+) has 4 Si at 2.74 Å, 6 Li at 2.80 to 3.17 Å and 4 Mg at 3.19 Å, where Li had 6 Li at 2.68 to 3.17 Å, 4 Si at 2.74 Å and 4 Mg at 3.17 Å.", "n-type limit: 0.63 eV, counted from the conduction-band bottom into the gap. With the Fermi level there, the Li vacancy (−) costs nothing. This is in the growth that favours n-type doping most, with chemical potentials, counted from the elements at 0 K, of −0.13 eV for Li, 0.00 eV for Mg and −0.82 eV for Si, in equilibrium with elemental Mg and solid Li₁₄MgSi₄ from the Materials Project.", "In that growth, with the Fermi level at the conduction-band bottom, the formation energies, in the order in which the acceptors would pin it, are −0.63 eV for the Li vacancy (−), −0.58 eV for the Mg vacancy (2−), −0.22 eV for Li on Mg (−), 2.03 eV for Li on Si (3−), 1.62 eV for Li on Si (2−, spin 1/2), 1.44 eV for Mg on Si (−, spin 1/2), 1.47 eV for Li on Si (−, spin 1), 3.82 eV for interstitial Si (2−), 2.46 eV for Si on Li (−) and 3.77 eV for interstitial Si (−, spin 1/2). Where a defect costs more at a greater charge, by these energies it never takes that charge with the Fermi level in the gap. For the Si vacancy (4−) there is only a rough estimate from PBEsol, by which it would pin the Fermi level later. Around the Li vacancy (−), its 4 nearest Li (at first 2.50 Å away) move about 0.7 Å inwards, and its 4 nearest Si (at first 2.72 Å away) move by under 0.05 Å on average.", "The Si vacancy (4+), the Si vacancy (3+), interstitial Si (3+), Li on Si (5+) and Li on Si (4+) are left out, since each doesn't hold that charge here, and takes electrons from the valence band or from distant atoms. The Si vacancy (2−), the Si vacancy (−), interstitial Si (4−), interstitial Si (3−), Si on Li (3−), Si on Li (2−) and Mg on Si (2−) are left out, since each doesn't hold that charge here, and gives electrons to the conduction band or to distant atoms. Whether a defect holds a charge was tested only in PBEsol or r²SCAN, so a state that is left out might be held with the Fermi level between r²SCAN's band edge and HSE06's. The p-type limit lies beyond r²SCAN's own band edge, so such a state could pin the Fermi level sooner. A hole or an electron in a wide orbital that is made of a band's own states is taken to move with that band's edge from r²SCAN to HSE06. The formation energies above include that change, which is 0.35 eV for interstitial Si (4+), −0.04 eV for Si on Li (2+, spin 1/2), −0.09 eV for interstitial Si (2−), −0.09 eV for Si on Li (−), −0.09 eV for Li on Si (−, spin 1), −0.27 eV for Li on Si (3−), −0.22 eV for Li on Si (2−, spin 1/2) and −0.09 eV for Mg on Si (−, spin 1/2).", "The remaining notes are on the crystal's structure and ground state.", "The crystal lies 7 meV per atom above another structure of this formula, one from our own calculations in space group P6_3mc.", "In r²SCAN, a gap as narrow as this crystal's is often half the real one, or less."]}, "run_times": {"this_property": ["Our DFT code, r²SCAN single point (16 atoms, 54 k-points): 8 s on 4 vCPUs (AMD EPYC).", "Our DFT code, HSE06 single point with band energies (16 atoms, 54 k-points, bands at 2 k-points): 37 s on 16 vCPUs (AMD EPYC).", "Our DFT code, r²SCAN single point with band energies (16 atoms, 5×5×5 k-mesh, bands at 4 k-points): 8 s on 4 vCPUs (AMD EPYC).", "Our DFT code, r²SCAN DFPT permittivity and Born charges with their ground state (16 atoms, 32 k-points): 2.0 min on 4 vCPUs (AMD EPYC).", "Our DFT code, r²SCAN DFPT Γ-point phonons with their ground state (16 atoms, 32 k-points): 2.8 min on 16 vCPUs (AMD EPYC).", "pydefect, finite-size charge corrections, 123 runs: 1 to 3 s each on 4 vCPUs (AMD EPYC), summing to 4.9 min.", "Its runs, timed or not, include those on the perfect crystal, and any on an element, but not those behind its hull of competing phases."]}}